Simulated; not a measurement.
{"step": "CuI* + H* → Cu* + HI*", "face": "η₂-CuAl(001)", "about": "Part of a network of reactions for the thermal atomic layer deposition of CuAl on itself. The slab was cut from the crystal at rev-vdW-DF2's lattice (a = 12.064, b = 4.085, c = 6.914 Å), and is 11.3 Å thick, with its lowest 70% of atoms held and Al and Cu outermost. That cell is monoclinic, with β = 124.9°. In rev-vdW-DF2 it had the lowest surface energy of 43 endings of 6 low-index faces that aren't polar, each in its smallest cell, at chemical potentials midway between those of the film's equilibria with its two neighbouring solids. In rev-vdW-DF2's tests of this slab with Cl, CO and an adatom, a finer k-mesh than the energies' moved an energy of adsorption by up to 0.02 eV (1.6%), a wider cell (where the site was the same) by 0.01 eV (1.1%), and more held layers by 0.05 eV (3.6%), where the percentages are of those energies' mean size. The film is taken to be this form of the crystal, though it may grow in another, or be amorphous.", "method": "Plane-wave PAW DFT in our DFT code. rev-vdW-DF2 made the structures and vibrations, from starts that learned potentials proposed, and r²SCAN+rVV10, optB88-vdW and RPBE are single points on those structures. optB88-vdW is close kin to rev-vdW-DF2, so their agreement shows little, and RPBE has no dispersion, so it binds large fragments too weakly. A star marks what is adsorbed. Each fragment is alone in its cell on a clean face, where a film that grows is crowded and rough. Energies are electronic, with no zero-point energy unless they say so. The slab is Al60Cu55, with its lowest 80 atoms held, in a cell of 1.23 nm² by 27.5 Å, with a dipole correction. Its k-mesh is 2×2 shifted for structures and 3×3 shifted for energies, which are extrapolated from a Gaussian smearing of 0.2 eV. Each energy had a search for lower electronic states. rev-vdW-DF2's also tested for a magnet, and the other methods have spin only where it found one. Wavenumbers are with the slab held still, so by the reduced mass the stretch of a bond to one of its atoms is too low, by up to about half where that atom is much the lighter. Reactants and products are each at their lowest found, and apart, from runs that aren't among those timed here. For a metal complex that any cycle doses, a whole silane, H2, O2, O3 and N2O, that is only among the forms in which it lands from the gas. Atoms count as bonded within 1.22 times the sum of their covalent radii plus 0.1 Å, and hollows of different stacking aren't told apart.", "search": "The learned potential PET-MAD began 36 scans and 80 guesses with the bonds half made, and refined the lowest. Another learned potential climbed from 32 copies of the lowest tops. DFT tried 3 of the lowest paths, and a lower one may exist. Moves between sites and conformers are taken to be faster than the step. One calculator jumped between all these structures, which is the likely cause of any warning on its trajectory's energy.", "known_errors": ["Against 15 barriers of small molecules on Ru, Rh, Ir and NiAl, derived from measurements (three are those of functionals that match molecular beams, one of them RPBE), the mean absolute error was 0.41 eV (46% of the mean size) in rev-vdW-DF2, 0.50 (55%) in r²SCAN+rVV10, 0.35 (39%) in optB88-vdW and 0.16 (18%) in RPBE. On average rev-vdW-DF2 put the 7 from the gas 0.56 eV (77%) too low, the 5 splittings on the surface 0.29 eV (31%) too low and the 3 recombinations 0.28 eV (22%) too high. In rev-vdW-DF2, 29 differences between them of over 0.2 eV (0.87 on average) were 58% off, and 86% had the right sign. So rev-vdW-DF2 missed our pass mark (0.2 eV and 25%, with differences under 50% off and 85% right in sign). RPBE met it. Trends between faces are barely tested. No measured case had a halogen, a precursor or a large ligand, or was on Mo or a silicide.", "In all 26 whole reactions that were checked against tabulated enthalpies (of metal halides, carbonyls and RuO₄), all four methods put the way from the gaseous precursor to the film too far uphill, by a mean 1.6 to 1.9 eV a molecule (47% to 57% of the mean size). Their spread doesn't show this error, and how it's shared among the steps is unknown.", "A random 162 steps were searched again on PET-MAD alone, about three times as hard and from another seed. In rev-vdW-DF2 its top was over 0.1 eV lower (about 14% of a typical barrier) in 24, and that much higher in 11. Only 10 of the lower ones were converged saddles that lead to the products, and those were at most 0.5 eV lower.", "As a test of the program alone, VASP made r²SCAN+rVV10 single points on the same structures for 1099 steps of smaller fragments without spin. Its barriers differed from our DFT code's by a mean 0.004 eV (0.6% of their mean size), and by at most 0.03."], "outcome": "On the lowest proposed path DFT found no saddle, and its products relaxed straight back to the reactants. The path may rise further, so the barrier is a lower bound for it. The top is no stationary point: DFT relaxed it with its reacting coordinates held where PET-MAD's path was highest, and with springs on any other bond within the adsorbate that was about to part.", "top_above_the_reactants_eV": {"rev-vdW-DF2": 2.08, "r²SCAN+rVV10": 2.34, "optB88-vdW": 2.13, "RPBE": 1.99, "range": "0.35 eV, 16% of their mean size (0.26 eV without RPBE)"}, "reaction_energy_eV": {"rev-vdW-DF2": 2.03, "r²SCAN+rVV10": 2.29, "optB88-vdW": 2.08, "RPBE": 2.01, "range": "0.28 eV, 13% of their mean size (0.26 eV without RPBE)", "signs": "agree"}, "rates": {"about": "By transition-state theory, at kT/h over the highest in free energy of the top and the two sides, with no tunnelling, diffusion or count of equivalent paths. Where two fragments meet, a constant is per site, and is to be multiplied by both coverages. The adsorbate's atoms vibrate harmonically on a rigid slab, with imaginary modes and those under 50 cm⁻¹ raised to that, which understates the entropy of what is loosely bound.", "°C": [200, 300, 400], "forward": {"rev-vdW-DF2_zero_point_change_to_the_top_eV": -0.07, "rev-vdW-DF2_prefactor_over_the_top_at_300_°C_per_s": "6.4e+12", "log10_rate_constant_per_s": {"rev-vdW-DF2": [-8.7, -4.9, -2.3], "r²SCAN+rVV10": [-11.4, -7.2, -4.2], "optB88-vdW": [-9.3, -5.4, -2.6], "RPBE": [-7.7, -4.1, -1.6], "range": [3.7, 3.1, 2.6], "range_without_RPBE": [2.7, 2.3, 1.9]}}, "backward": {"rev-vdW-DF2_zero_point_change_to_the_top_eV": -0.05, "rev-vdW-DF2_prefactor_over_the_top_at_300_°C_per_s": "1.6e+12", "log10_rate_constant_per_s": {"rev-vdW-DF2": [12.1, 12.1, 12.2], "r²SCAN+rVV10": [12.2, 12.2, 12.2], "optB88-vdW": [12.1, 12.2, 12.2], "RPBE": [12.9, 12.8, 12.8], "range": [0.8, 0.7, 0.6], "range_without_RPBE": [0.1, 0.1, 0.0]}}}, "in_rev-vdW-DF2": {"apart": {"CuI*": "Cu to 3 Al and 2 Cu; I to 1 Al", "H*": "H to 1 Al", "Cu*": "Cu to 3 Al and 2 Cu", "HI*": "I to 1 Al"}, "along_the_path": {"before": {"eV_against_the_top_on_the_structures_mesh": -1.66, "parting_Cu1–I2_Å": 2.5, "forming_I2–H3_Å": 2.97, "bonded": "Cu to 3 Al and 2 Cu; I to 1 Al; H to 1 Al and 1 Cu"}, "top": {"eV_against_the_top_on_the_structures_mesh": 0.0, "parting_Cu1–I2_Å": 5.48, "forming_I2–H3_Å": 1.75, "bonded": "Cu to 3 Al and 2 Cu"}}, "at_the_top": {"bonds_to_the_slab_Å": {"Cu1–Al(s)": [2.45, 2.46, 2.46], "Cu1–Cu(s)": [2.5, 2.57]}, "own_bonds_Å": {"I2–H3": 1.75}, "bader_charge_e": -0.97, "bader_charges_e": {"Cu1": -0.78, "I2": -0.13, "H3": -0.06}, "work_function_eV": {"clean": 4.09, "with_it": 4.63}, "d_band_centre_of_the_bonded_atoms_when_clean_eV": -3.59, "largest_move_of_a_slab_atom_Å": 0.37, "wavenumbers_cm-1": "5i 9 50 128 131 141 208 260 1247", "structure_Å": "Cu1 0.00 0.00 1.15; I2 0.51 4.89 3.57; H3 0.45 4.58 1.86; Cu(s) -0.08 -0.13 -1.34; Al(s) 1.14 1.92 0.14; Cu(s) -1.17 -1.97 -0.01; Al(s) -2.21 0.34 0.15; Al(s) 1.36 -1.77 0.13"}}, "run_times": ["a search for a fragment's poses with the learned potential PET-MAD (117 atoms): 278 s on 16 vCPUs (AMD EPYC).", "a search for a step's saddles with the learned potential PET-MAD (118 atoms): 3,113 s on 16 vCPUs (AMD EPYC).", "rev-vdW-DF2 search for a saddle and its ends in our DFT code, with the learned potential PET-MAD choosing the steps, 2 runs (118 atoms): 1,094 to 1,341 s each on 16 vCPUs (AMD EPYC, Intel Xeon).", "rev-vdW-DF2 relaxation of a slab in our DFT code (115 atoms): 109 s on 16 vCPUs (Intel Xeon).", "rev-vdW-DF2 single point on a slab in our DFT code, with a search for lower electronic states, 3 runs (115 to 118 atoms): 61 to 696 s each on 16 vCPUs (Intel Xeon).", "r²SCAN+rVV10 single point on a slab in our DFT code, with a search for lower electronic states, 2 runs (115 to 118 atoms): 171 to 759 s each on 16 vCPUs (AMD EPYC, Intel Xeon).", "optB88-vdW single point on a slab in our DFT code, with a search for lower electronic states, 2 runs (115 to 118 atoms): 71 to 266 s each on 16 vCPUs (AMD EPYC, Intel Xeon).", "RPBE single point on a slab in our DFT code, with a search for lower electronic states, 2 runs (115 to 118 atoms): 43 to 149 s each on 16 vCPUs (AMD EPYC, Intel Xeon).", "searches for saddles and their ends with a learned potential, and not DFT (118 atoms): 24 s on one shared H100.", "rev-vdW-DF2 force constants of an adsorbate by finite differences in our DFT code (118 atoms): 1,090 s on 16 vCPUs (Intel Xeon)."]}